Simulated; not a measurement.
{"formula": "CaZr(SO4)3", "space_group": "R3c", "property": "band gap under pressure", "method": {"name": "r²SCAN, from cells of slightly less and more volume with the shape and atoms relaxed, at 0 K", "program": "dft", "known_error": "In our tests of r²SCAN on nine mostly stiff crystals without moments, the gap's dE/d ln V was on average 1.0 eV from the measured one and its dE/dP 7 meV per GPa, though a soft crystal's error per GPa can be many times that."}, "notes": ["The remaining notes are on the crystal's structure and ground state.", "The gap in r²SCAN is typically 20 to 30% too narrow, by our tests."], "values": {"gap_slope_with_pressure_meV_per_GPa": 70.9, "gap_slope_with_log_volume_eV": -5.25, "least_direct_gap_slope_with_log_volume_eV": -5.33, "hydrostatic_bulk_modulus_GPa": 74.0}, "structure": {"cell": {"a": 8.993, "c": 23.618}, "sites": [["Ca", "6a", 0, 0, -0.0044], ["Zr", "6a", 0, 0, 0.2075], ["S", "18b", 0.0682, 0.3731, 0.2728], ["O", "18b", 0.0283, 0.2073, 0.5582], ["O", "18b", 0.0747, 0.2132, 0.2585], ["O", "18b", 0.0958, 0.4373, 0.6237], ["O", "18b", 0.1906, 0.4527, 0.3218]], "relaxed_in": "r²SCAN", "starting_structure": "a calculated one from the Materials Project"}, "ground_state": {"method": "r²SCAN", "program": "dft", "energy_above_hull_meV_per_atom": 2, "band_gap_eV": 4.71, "magnetic_order": "none"}, "notes_on_the_results": {"notes": ["With 2% less and more volume (steps of 0.02 in ln V), and the shape and atoms relaxed, the pressure changes by +1.49 and −1.47 GPa, which is a bulk modulus of 74.0 GPa. Each 1% of volume changes a by 0.38% and c by 0.24%.", "The r²SCAN gap changes by +102 meV when squeezed and by −108 meV when stretched, so dE/d ln V is −5.25 eV and dE/dP is 70.9 meV per GPa.", "The least direct gap changes by +104 meV when squeezed and by −109 meV when stretched, so its dE/d ln V is −5.33 eV and its dE/dP is 72.0 meV per GPa."]}, "run_times": {"this_property": ["r²SCAN relaxation in a fixed cell, 7 runs (34 atoms, 108 k-points): from 27 s (4 steps) to 54 s (7 steps) on 16 vCPUs (AMD EPYC), summing to 4.5 min.", "r²SCAN single point with band energies, 3 runs (34 atoms, 16 k-points, bands at 24 k-points): 16 to 18 s each on 16 vCPUs (AMD EPYC), summing to 51 s.", "Together these used 86 vCPU-minutes."]}}